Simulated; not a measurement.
{"material": "SrTi₀.₇₅Ge₀.₂₅O₃/La₀.₅Y₀.₅ScO₃ on SrTiO₃(001)", "family": "junctions of perovskite oxides", "design": {"substrate": "SrTiO3", "face": "001", "first": "SrTi0.75Ge0.25O3", "second": "La0.5Y0.5ScO3"}, "junction": "SrTi₀.₇₅Ge₀.₂₅O₃/La₀.₅Y₀.₅ScO₃ on SrTiO₃(001)", "structure": "perovskite", "substrate": "SrTiO₃", "face": "(001)", "method": {"program": "dft", "version": "0.2.0 for most permittivities and relaxations of superlattices", "settings": "PAW at 520 eV. Each layer is relaxed in r²SCAN as a strained bulk crystal. Its band edges are those of a dielectric-dependent hybrid, which is PBE0 with its share of exact exchange set once to the inverse of the layer's electronic permittivity in r²SCAN. r²SCAN adds the shifts from a finer k-mesh and from spin–orbit coupling. The potentials at the atoms of an r²SCAN superlattice line up the two layers, whose middles are held while the interfaces relax, and the barriers are the mean of its two interfaces'."}, "check_against_measurements": {"summary": "The barrier for holes was compared with five measured junctions (Schafranek et al., 2011; Treske et al., 2015; Baniecki et al., 2017; Kim et al., 2019; Hoffmann et al., 2026), which are too few for a verdict. Two of the five are photoemission values that their authors think 0.3 and 0.4 eV too small, and two more junctions were left out since laboratories disagree. Its mean error was 0.58 eV in a value, more than the measured values' mean size of 0.34 eV, and 0.43 eV in a change between two junctions, which beats predicting no change (0.73 eV) only through one of the five. Two barriers calculated as 1.1 eV were measured as 0.16 and 0.30 eV, and one calculated as −0.54 eV as 0.15 eV. HSE06, which hadn't been chosen beforehand, did better on the same five, with 0.37 eV in a value and 0.16 eV in a change. The barrier for electrons did worse than predicting no change, with a mean error of 1.2 eV on six junctions, whose values were derived from valence offsets and gaps, or from tunnelling fits that their authors call underestimates (Kim et al., 2017 and 2019; Cho et al., 2021). Alloys and the gaps are unchecked.", "properties": {"barrier for holes": {"bar": "missed, with too few cases, an error in a change of 0.43 eV, against a bar of 0.35 and 0.73 for predicting no change, and an error in a value of 0.58 eV, against a bar of 0.17", "least_change_taken_as_resolved": "0.75 eV"}}, "failed": {"barrier for electrons": "an error in a change of 0.83 eV, against a bar of 0.13 and 0.27 for predicting no change"}}, "warnings": "An alloy is one small ordered cell, the interfaces are undoped, and the atoms don't vibrate. Whether a layer could be grown, or would relax its strain, separate or take another structure, is untested. Each bulk layer keeps a centre of inversion, so a ferroelectric is calculated unpolarised. The superlattice's free planes can polarise. In five junctions with a titanate, barring their moves in the plane changed the r²SCAN line-up by up to 0.05 eV. Relaxed in the DFT code's r²SCAN, eleven alloys' lattice constants lay from 0.1% below to 0.8% above the interpolated ones, so an alloy's strains can be out by that much. Two B cations in equal amounts are in rock-salt order, whose gap may be far from a random alloy's. The layers share an AO plane at one interface and a BO₂ plane at the other, and the barriers are the mean of the two. Those planes leave no charge even where the cations' valences differ, so any electron gas is left out.", "definitions": "The barrier for electrons is the second layer's conduction edge less the first's, and that for holes is the first's valence edge less the second's. Of the four methods, the last is the result, and the only one that the check against measurements speaks of. The substrate only sets the lattice in the plane. Strain is positive under tension, against a lattice that in an alloy is interpolated linearly between calculated ones.", "barriers_from_the_first_layer_into_the_second_eV": {"r²SCAN": {"electrons": 2.332, "holes": 0.004}, "HSE06": {"electrons": 2.54, "holes": -0.007}, "dielectric-dependent hybrid": {"electrons": 2.624, "holes": 0.169}, "that hybrid with spin–orbit coupling": {"electrons": 2.629, "holes": 0.168}}, "calculated_alignment": "straddling (type I)", "layers": [{"material": "SrTi₀.₇₅Ge₀.₂₅O₃", "is_an_ordered_model_of_an_alloy": true, "strains_along_the_cell_vectors_in_the_plane_percent": [0.67, 0.67], "principal_strains_in_the_plane_percent": [0.67, 0.67], "strain_along_the_growth_percent": -0.42, "mean_bonds_A": {"Ti–O": 1.957, "Ge–O": 1.912}, "mean_B_O_B_angles_degrees": {"in the plane": 179.8, "across the plane": 179.8}, "electronic_permittivity_r2scan": 5.2, "share_of_exact_exchange": 0.192, "orbitals_of_the_edges_r2scan": {"valence": {"O 2p": 1.0}, "conduction": {"Ti 3d": 0.999}}, "gap_eV": {"r²SCAN": 2.27, "HSE06": 3.371, "dielectric-dependent hybrid": 3.576, "that hybrid with spin–orbit coupling": 3.569}, "structure_before_relaxing_A": {"symbols": ["O", "O", "O", "O", "O", "O", "O", "O", "O", "O", "O", "O", "Ti", "Ti", "Ti", "Ge", "Sr", "Sr", "Sr", "Sr"], "cell": [[5.524, 0.0, 0.0], [0.0, 5.524, 0.0], [0.0, 0.0, 7.728772]], "positions": [[1.2429, 1.5191, -0.193214], [4.0049, 1.2429, 0.193214], [1.5191, 4.2811, -0.193214], [4.2811, 4.0049, 0.193214], [0.276207, 0.0, 1.932193], [2.485793, 2.762, 1.932193], [1.2429, 1.5191, 4.0576], [4.0049, 1.2429, 3.671172], [1.5191, 4.2811, 4.0576], [4.2811, 4.0049, 3.671172], [-0.276207, 0.0, 5.796579], [3.038207, 2.762, 5.796579], [0.0, 0.0, 0.0], [2.762, 2.762, 0.0], [0.0, 0.0, 3.864386], [2.762, 2.762, 3.864386], [2.762, 0.0, 1.932193], [0.0, 2.762, 1.932193], [2.762, 0.0, 5.796579], [0.0, 2.762, 5.796579]]}, "structure_after_relaxing_A": {"symbols": ["O", "O", "O", "O", "O", "O", "O", "O", "O", "O", "O", "O", "Ti", "Ti", "Ti", "Ge", "Sr", "Sr", "Sr", "Sr"], "cell": [[5.524, 0.0, 0.0], [0.0, 5.524, 0.0], [0.000495, -2.6e-05, 7.727584]], "positions": [[1.38533, 1.379346, 7.730137], [4.144642, 1.384855, -0.002173], [1.379853, 4.139119, 7.729756], [4.139165, 4.144628, -0.002553], [-0.003385, -0.000273, 1.939315], [2.765688, 2.762277, 1.970452], [1.402094, 1.40409, 3.861155], [4.120156, 1.401849, 3.866035], [1.404339, 4.122125, 3.861549], [4.1224, 4.119884, 3.866428], [5.527879, 0.000247, 5.788269], [2.758807, 2.761697, 5.757131], [0.0, -0.0, -0.0], [2.762, 2.762, -0.0], [0.000247, -1.3e-05, 3.863792], [2.762247, 2.761987, 3.863792], [2.762472, -0.000106, 1.94681], [-0.000233, 2.761939, 1.947262], [2.762022, 8e-05, 5.780773], [0.000728, 2.762035, 5.780322]]}}, {"material": "La₀.₅Y₀.₅ScO₃", "is_an_ordered_model_of_an_alloy": true, "strains_along_the_cell_vectors_in_the_plane_percent": [-2.28, -2.28], "principal_strains_in_the_plane_percent": [-2.28, -2.28], "strain_along_the_growth_percent": 2.45, "mean_bonds_A": {"Sc–O": 2.086}, "mean_B_O_B_angles_degrees": {"in the plane": 143.7, "across the plane": 145.1}, "electronic_permittivity_r2scan": 4.5, "share_of_exact_exchange": 0.222, "orbitals_of_the_edges_r2scan": {"valence": {"O 2p": 0.953, "La 5p": 0.012, "La 5d": 0.013, "Y 4d": 0.013}, "conduction": {"O 2p": 0.041, "Sc 3d": 0.682, "La 5d": 0.116, "La 4f": 0.143, "Y 4d": 0.017}}, "gap_eV": {"r²SCAN": 4.606, "HSE06": 5.904, "dielectric-dependent hybrid": 6.369, "that hybrid with spin–orbit coupling": 6.366}, "structure_before_relaxing_A": {"symbols": ["O", "O", "O", "O", "O", "O", "O", "O", "O", "O", "O", "O", "Sc", "Sc", "Sc", "Sc", "La", "Y", "La", "Y"], "cell": [[5.524, 0.0, 0.0], [0.0, 5.524, 0.0], [0.0, 0.0, 8.106505]], "positions": [[1.2429, 1.5191, -0.202651], [4.0049, 1.2429, 0.202651], [1.5191, 4.2811, -0.202651], [4.2811, 4.0049, 0.202651], [0.276216, 0.0, 2.026626], [2.485784, 2.762, 2.026626], [1.2429, 1.5191, 4.255904], [4.0049, 1.2429, 3.850601], [1.5191, 4.2811, 4.255904], [4.2811, 4.0049, 3.850601], [-0.276216, 0.0, 6.079879], [3.038216, 2.762, 6.079879], [0.0, 0.0, 0.0], [2.762, 2.762, 0.0], [0.0, 0.0, 4.053253], [2.762, 2.762, 4.053253], [2.762, 0.0, 2.026626], [0.0, 2.762, 2.026626], [2.762, 0.0, 6.079879], [0.0, 2.762, 6.079879]]}, "structure_after_relaxing_A": {"symbols": ["O", "O", "O", "O", "O", "O", "O", "O", "O", "O", "O", "O", "Sc", "Sc", "Sc", "Sc", "La", "Y", "La", "Y"], "cell": [[5.524, 0.0, 0.0], [0.0, 5.524, 0.0], [0.0, 0.0, 8.191244]], "positions": [[1.080465, 1.686307, 7.646331], [3.872689, 1.1142, 0.448988], [1.651311, 4.4098, 7.742255], [4.443535, 3.837693, 0.544913], [0.519172, 0.286099, 2.047811], [2.080439, 2.890393, 2.047811], [1.080465, 1.686307, 4.640535], [3.872689, 1.1142, 3.646633], [1.651311, 4.4098, 4.54461], [4.443535, 3.837693, 3.550709], [5.004828, -0.286099, 6.143433], [3.443561, 2.633607, 6.143433], [0.0, -0.0, -0.0], [2.762, 2.762, -0.0], [0.0, -0.0, 4.095622], [2.762, 2.762, 4.095622], [2.821153, -0.246519, 2.047811], [-0.108766, 2.486985, 2.047811], [2.702847, 0.246519, 6.143433], [0.108766, 3.037015, 6.143433]]}}], "superlattice": {"thicknesses_A": {"La₀.₅Y₀.₅ScO₃": 22.5, "SrTi₀.₇₅Ge₀.₂₅O₃": 25.1}, "atoms_held": [1, 3, 6, 8, 11, 14, 17, 20, 23, 26, 29, 31, 34, 36, 39, 42, 45, 48, 51, 53, 56, 59, 63, 66, 70, 73, 76, 79, 82, 85, 89, 92, 95, 98, 102, 105, 108, 111, 115, 118], "structure_before_relaxing_A": {"symbols": ["O", "O", "O", "O", "O", "O", "O", "O", "O", "O", "O", "O", "O", "O", "O", "O", "O", "O", "O", "O", "O", "O", "O", "O", "O", "O", "O", "O", "O", "O", "O", "O", "O", "Sc", "Sc", "Sc", "Sc", "Sc", "Sc", "Sc", "Sc", "Sc", "Sc", "Sc", "La", "La", "La", "Y", "Y", "Y", "La", "La", "Y", "Y", "Y", "O", "O", "O", "O", "O", "O", "O", "O", "O", "O", "O", "O", "O", "O", "O", "O", "O", "O", "O", "O", "O", "O", "O", "O", "O", "O", "O", "O", "O", "O", "O", "O", "O", "O", "O", "O", "O", "O", "O", "Ti", "Ti", "Ti", "Ti", "Ti", "Ti", "Ti", "Ti", "Ti", "Ti", "Ge", "Ge", "Ge", "Sr", "Sr", "Sr", "Sr", "Sr", "Sr", "Sr", "Sr", "Sr", "Sr", "Sr", "Sr", "Sr"], "cell": [[5.524, 0.0, 0.0], [0.0, 5.524, 0.0], [0.001609, -8.4e-05, 47.640569]], "positions": [[1.082074, 1.686222, 47.095656], [1.080465, 1.686307, 7.646331], [1.080465, 1.686307, 15.837575], [3.872689, 1.1142, 8.640232], [3.872689, 1.1142, 16.831476], [1.65292, 4.409716, 47.19158], [1.651311, 4.4098, 7.742255], [1.651311, 4.4098, 15.933499], [4.443535, 3.837693, 8.736157], [4.443535, 3.837693, 16.927401], [0.519172, 0.286099, 2.047811], [0.519172, 0.286099, 10.239055], [0.519172, 0.286099, 18.430299], [2.080439, 2.890393, 2.047811], [2.080439, 2.890393, 10.239055], [2.080439, 2.890393, 18.430299], [1.080465, 1.686307, 4.640535], [1.080465, 1.686307, 12.831779], [1.080465, 1.686307, 21.023023], [3.872689, 1.1142, 3.646633], [3.872689, 1.1142, 11.837877], [3.872689, 1.1142, 20.029121], [1.651311, 4.4098, 4.54461], [1.651311, 4.4098, 12.735854], [1.651311, 4.4098, 20.927098], [4.443535, 3.837693, 3.550709], [4.443535, 3.837693, 11.741953], [4.443535, 3.837693, 19.933197], [5.004828, 5.237901, 6.143433], [5.004828, 5.237901, 14.334677], [3.443561, 2.633607, 6.143433], [3.443561, 2.633607, 14.334677], [3.443561, 2.633607, 22.525921], [0.0, 0.0, 0.0], [5.524, 0.0, 8.191244], [5.524, 0.0, 16.382488], [2.762, 2.762, 8.191244], [2.762, 2.762, 16.382488], [5.524, 0.0, 4.095622], [5.524, 0.0, 12.286866], [5.524, 0.0, 20.47811], [2.762, 2.762, 4.095622], [2.762, 2.762, 12.286866], [2.762, 2.762, 20.47811], [2.821153, 5.277481, 2.047811], [2.821153, 5.277481, 10.239055], [2.821153, 5.277481, 18.430299], [5.415234, 2.486985, 2.047811], [5.415234, 2.486985, 10.239055], [5.415234, 2.486985, 18.430299], [2.702847, 0.246519, 6.143433], [2.702847, 0.246519, 14.334677], [0.108766, 3.037015, 6.143433], [0.108766, 3.037015, 14.334677], [0.108766, 3.037015, 22.525921], [1.384959, 1.379366, 24.46037], [1.385454, 1.37934, 32.187954], [1.385949, 1.379314, 39.915538], [4.144766, 1.384848, 24.455644], [4.145261, 1.384822, 32.183228], [4.145756, 1.384796, 39.910812], [4.146251, 1.38477, 47.638396], [1.379482, 4.139138, 24.459989], [1.379977, 4.139112, 32.187573], [1.380472, 4.139086, 39.915157], [4.139289, 4.144621, 24.455264], [4.139784, 4.144595, 32.182848], [4.140279, 4.144569, 39.910432], [4.140774, 4.144543, 47.638016], [5.520739, 5.523721, 26.397132], [5.521234, 5.523694, 34.124716], [5.521729, 5.523668, 41.8523], [2.765812, 2.76227, 26.428269], [2.766307, 2.762244, 34.155853], [2.766802, 2.762218, 41.883437], [1.402218, 1.404084, 28.318972], [1.402713, 1.404058, 36.046556], [1.403208, 1.404032, 43.77414], [4.12028, 1.401842, 28.323852], [4.120775, 1.401816, 36.051436], [4.12127, 1.40179, 43.77902], [1.404463, 4.122118, 28.319366], [1.404958, 4.122092, 36.04695], [1.405453, 4.122066, 43.774534], [4.122524, 4.119877, 28.324245], [4.123019, 4.119851, 36.051829], [4.123514, 4.119825, 43.779413], [0.003508, 0.000267, 22.518502], [0.004003, 0.000241, 30.246086], [0.004498, 0.000215, 37.97367], [0.004993, 0.000189, 45.701254], [2.758931, 2.76169, 30.214948], [2.759426, 2.761664, 37.942532], [2.759921, 2.761638, 45.670116], [5.524124, -6e-06, 24.457817], [5.524619, -3.2e-05, 32.185401], [5.525114, -5.8e-05, 39.912985], [2.762124, 2.761994, 24.457817], [2.762619, 2.761968, 32.185401], [2.763114, 2.761942, 39.912985], [2.762, 2.762, 0.0], [5.524371, -1.9e-05, 28.321609], [5.524866, -4.5e-05, 36.049193], [5.525361, -7.1e-05, 43.776777], [2.762371, 2.76198, 28.321609], [2.762866, 2.761954, 36.049193], [2.763361, 2.761928, 43.776777], [2.762596, 5.523888, 26.404627], [2.763091, 5.523862, 34.132211], [2.763586, 5.523836, 41.859795], [5.523891, 2.761932, 26.405079], [5.524386, 2.761906, 34.132663], [5.524881, 2.76188, 41.860247], [2.761651, 0.0001, 22.511006], [2.762146, 7.4e-05, 30.23859], [2.762641, 4.8e-05, 37.966174], [2.763136, 2.2e-05, 45.693758], [5.524852, 2.762028, 30.238139], [0.001347, 2.762002, 37.965723], [0.001842, 2.761976, 45.693307]]}, "structure_after_relaxing_A": {"symbols": ["O", "O", "O", "O", "O", "O", "O", "O", "O", "O", "O", "O", "O", "O", "O", "O", "O", "O", "O", "O", "O", "O", "O", "O", "O", "O", "O", "O", "O", "O", "O", "O", "O", "Sc", "Sc", "Sc", "Sc", "Sc", "Sc", "Sc", "Sc", "Sc", "Sc", "Sc", "La", "La", "La", "Y", "Y", "Y", "La", "La", "Y", "Y", "Y", "O", "O", "O", "O", "O", "O", "O", "O", "O", "O", "O", "O", "O", "O", "O", "O", "O", "O", "O", "O", "O", "O", "O", "O", "O", "O", "O", "O", "O", "O", "O", "O", "O", "O", "O", "O", "O", "O", "O", "Ti", "Ti", "Ti", "Ti", "Ti", "Ti", "Ti", "Ti", "Ti", "Ti", "Ge", "Ge", "Ge", "Sr", "Sr", "Sr", "Sr", "Sr", "Sr", "Sr", "Sr", "Sr", "Sr", "Sr", "Sr", "Sr"], "cell": [[5.524, 0.0, 0.0], [0.0, 5.524, 0.0], [0.001609, -8.4e-05, 47.640569]], "positions": [[1.152196, 1.701714, 47.508298], [1.080465, 1.686307, 7.646331], [1.084134, 1.678548, 15.823556], [3.872689, 1.1142, 8.640232], [3.864123, 1.11836, 16.840828], [1.737627, 4.398834, 47.526954], [1.651311, 4.4098, 7.742255], [1.639617, 4.408201, 15.931887], [4.443535, 3.837693, 8.736157], [4.428074, 3.847849, 16.963896], [0.460332, 0.26281, 2.095868], [0.519172, 0.286099, 10.239055], [0.505143, 0.299437, 18.438863], [2.162642, 2.850267, 2.038645], [2.080439, 2.890393, 10.239055], [2.057529, 2.890781, 18.43044], [1.087427, 1.690475, 4.63838], [1.080465, 1.686307, 12.831779], [1.003925, 1.72637, 21.00982], [3.856371, 1.097048, 3.67816], [3.872689, 1.1142, 11.837877], [3.852147, 1.139399, 20.033514], [1.665458, 4.41611, 4.520177], [1.651311, 4.4098, 12.735854], [1.568537, 4.373654, 20.908468], [4.460009, 3.825292, 3.526], [4.443535, 3.837693, 11.741953], [4.394933, 3.85866, 20.004465], [5.005318, 5.230947, 6.148822], [5.004828, 5.237901, 14.334677], [3.449306, 2.637769, 6.145032], [3.443561, 2.633607, 14.334677], [3.321584, 2.733946, 22.55795], [0.018687, -0.042961, 0.078359], [5.524, -0.0, 8.191244], [5.517434, 0.008014, 16.388989], [2.762, 2.762, 8.191244], [2.75108, 2.764154, 16.390008], [5.51242, -0.001264, 4.115547], [5.524, -0.0, 12.286866], [5.524606, 0.023068, 20.465423], [2.789982, 2.766261, 4.107161], [2.762, 2.762, 12.286866], [2.6908, 2.75931, 20.469407], [2.803104, 5.302813, 2.043387], [2.821153, 5.277481, 10.239055], [2.811994, 5.284819, 18.445903], [5.436891, 2.485977, 1.999496], [5.415234, 2.486985, 10.239055], [5.381404, 2.504051, 18.486069], [2.699633, 0.248093, 6.139987], [2.702847, 0.246519, 14.334677], [0.116549, 3.032055, 6.146176], [0.108766, 3.037015, 14.334677], [0.088326, 3.076684, 22.499377], [1.138997, 1.582548, 24.121588], [1.385454, 1.37934, 32.187954], [1.377748, 1.390648, 39.880411], [3.958976, 1.199333, 24.641651], [4.145261, 1.384822, 32.183228], [4.137596, 1.382964, 39.938608], [3.898618, 1.244847, 48.04612], [1.506249, 4.226303, 24.203561], [1.379977, 4.139112, 32.187573], [1.387039, 4.149917, 39.882915], [4.294885, 3.980378, 24.678885], [4.139784, 4.144595, 32.182848], [4.144624, 4.141942, 39.940447], [4.35509, 3.845698, 48.127813], [5.723927, 5.555587, 26.368931], [5.521234, 5.523694, 34.124716], [5.603353, 5.530951, 41.847067], [2.593341, 2.745229, 26.42195], [2.766307, 2.762244, 34.155853], [2.668704, 2.761849, 41.881973], [1.419046, 1.384003, 28.407737], [1.402713, 1.404058, 36.046556], [1.407288, 1.415946, 43.867849], [4.135152, 1.405313, 28.252701], [4.120775, 1.401816, 36.051436], [4.130371, 1.428096, 43.68151], [1.393357, 4.107359, 28.386542], [1.404958, 4.122092, 36.04695], [1.404686, 4.124626, 43.86087], [4.118988, 4.124929, 28.236725], [4.123019, 4.119851, 36.051829], [4.103455, 4.138427, 43.668771], [-0.388284, -0.208564, 22.56713], [-0.042457, -0.006444, 30.24032], [0.004498, 0.000215, 37.97367], [-0.202722, -0.032577, 45.673979], [2.821371, 2.767429, 30.208299], [2.759426, 2.761664, 37.942532], [2.955641, 2.752936, 45.701162], [5.464493, 0.128605, 24.405549], [5.524619, -3.2e-05, 32.185401], [5.52219, 0.002643, 39.918255], [2.854074, 2.869476, 24.420201], [2.762619, 2.761968, 32.185401], [2.744325, 2.763618, 39.912708], [2.659813, 2.742329, 0.045497], [5.558423, -5.1e-05, 28.308738], [5.524866, -4.5e-05, 36.049193], [5.492234, 0.016927, 43.789226], [2.762753, 2.753732, 28.309869], [2.762866, 2.761954, 36.049193], [2.76305, 2.779853, 43.77767], [2.768299, 5.502785, 26.462138], [2.763091, 5.523862, 34.132211], [2.747357, 5.530596, 41.842729], [5.555106, 2.758474, 26.443638], [5.524386, 2.761906, 34.132663], [5.52149, 2.771563, 41.843106], [2.701425, 0.213871, 22.505102], [2.778047, -0.005462, 30.246957], [2.762641, 4.8e-05, 37.966174], [2.750854, 0.05014, 45.62246], [5.518991, 2.760536, 30.244549], [0.001347, 2.762002, 37.965723], [-0.016934, 2.802052, 45.632172]]}}, "run_times": ["r²SCAN relaxation of a strained layer in the DFT code, 4 runs (20 atoms): 33 to 99 s each on 16 vCPUs (AMD EPYC, Intel Xeon).", "r²SCAN bands and permittivity of a strained layer in the DFT code, 2 runs (20 atoms): 83 to 143 s each on 16 vCPUs (AMD EPYC, Intel Xeon).", "r²SCAN, HSE06, dielectric-dependent hybrid and spin–orbit levels of a strained layer in the DFT code, 2 runs (20 atoms): 190 to 291 s each on 16 vCPUs (AMD EPYC, Intel Xeon).", "r²SCAN relaxation of the superlattice (120 atoms): 490 s on 16 vCPUs (Intel Xeon)."]}